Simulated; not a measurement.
{"material": "PtZn on β-Ga₂O₃(100)", "family": "contacts to zinc oxide and gallium oxide", "design": {"semiconductor": "beta-Ga2O3", "face": "(100)", "contact": "PtZn"}, "name": "PtZn on β-Ga₂O₃(100)", "semiconductor": "beta-Ga2O3", "semiconductor_face": "(100)", "contact": "PtZn", "contact_structure": "relaxed from COD 1522602", "contact_space_group": "P4/mmm", "spin": "none, so any magnetic order is left out", "terminating_element": null, "segregated_element": null, "method": "Periodic cells of alternating semiconductor and contact, each with two interfaces and its own orientation of the contact, which takes the strain. The learned potential PET-MAD chose each cell's endings and arrangement. The DFT code then relaxed all but the semiconductor's middle in r²SCAN (PAW, 480 eV). A barrier joins r²SCAN's Fermi level to the bulk's HSE06 band edges through the electrostatic potential in that middle. It and the interface energy are means of the cell's two interfaces. The interface energy is against the bulk semiconductor and the strained contact, whose strain energy is the learned potential's, at the chemical potentials given, which are in the middle of any range that is left free, and against the pure element for any added atoms. That with no reservoir has each cell at the potentials that favour it least, of those that the two crystals allow. A relaxation has settled once its forces are under 0.12 eV/Å and the next step promises under 0.03 eV, or once they are under 0.35 eV/Å and two steps have gained under 0.03 eV.", "check_against_measurements": {"summary": "This method failed its comparison with measurements on such contacts. Against published electron barriers of 28 contacts on ZnO and β-Ga₂O₃, it was 0.57 eV off (root mean square), and 0.28 eV too low on average. The difference between two contacts was 0.75 eV off, which is worse than the 0.25 eV of predicting none, as it makes barriers vary with the metal far more than measured ones do. Compounds and interface energies are unchecked. That comparison came before the search was made to favour stoichiometric faces, and a rerun of most of its cases was still worse than predicting none. The calculated gaps of ZnO and β-Ga₂O₃ are only 2.50 and 4.19 eV, against a measured 3.35 (as quoted in Allen's thesis, University of Canterbury, 2008) and 4.88 (as quoted by Mock et al., Physical Review B 96, 245205, 2017), so hole barriers are probably too low. So these values are this method's, and aren't known to be a real contact's.", "properties": {}}, "notes": ["with one cell, the barrier is that of the arrangement found, and another search could give a different one", "every interface is clean and at 0 K; the search lets the outer 3 to 4 Å of each crystal mix, which for a reactive metal can take up most or all of the contact, as that may be only 11 Å thick", "the search is short and can miss the lowest arrangement, and the barriers have no image lowering or band bending", "the k-mesh is shifted to leave out the zone's centre, so states at a band's very edge aren't sampled; a negative barrier means that the Fermi level lies in the band, and its size is rough", "in choosing the cells, any more or less O than a stoichiometric face has was priced at whichever end of the semiconductor's range of chemical potentials favours it least"], "caution": "Some of these results are doubtful; see the notes after them.", "electron_barrier_eV": 1.67, "hole_barrier_eV": 2.52, "hse06_band_gap_eV": 4.19, "interface_energy_J_per_m2": 0.69, "interface_energy_with_no_reservoir_J_per_m2": 1.37, "values_are": "means over the cells", "cells_without_a_result": 0, "barrier_standard_error_eV": 0.27, "barrier_standard_error_is": "from the 0.27 eV by which such a contact's cells usually scatter", "chemical_potentials_against_the_elements_eV": {"Ga": -2.61, "O": -1.74, "Pt": -0.63, "Zn": -0.63}, "cells": [{"contact_face": "(001)", "contact_strains_percent": [6.4, 1.7], "area_angstrom2": 35.3, "formula": "Ga26O40Pt16Zn18", "electron_barrier_eV": 1.67, "hole_barrier_eV": 2.52, "interface_energy_J_per_m2": 0.69, "k_mesh": [6, 4, 1], "largest_force_eV_per_angstrom": 0.088, "relaxation_settled": true, "thickest_mixed_layer_angstrom": 0.0, "contact_atoms": 34, "contact_atoms_over_3.6_angstrom_from_the_semiconductors": 24, "structure_from_the_learned_potential": {"lattice_angstrom": [[0.0, 5.808, 0.0], [-6.077, 0.0, 0.0], [-1.521, -1.538, 34.029]], "species": ["Zn", "Zn", "Zn", "Zn", "Pt", "Pt", "Pt", "Pt", "Zn", "Zn", "Zn", "Ga", "O", "O", "O", "O", "Ga", "Ga", "Ga", "Ga", "O", "O", "O", "O", "O", "O", "O", "O", "Ga", "Ga", "Ga", "Ga", "O", "O", "O", "O", "Ga", "Ga", "Ga", "Ga", "O", "O", "O", "O", "O", "O", "O", "O", "Ga", "Ga", "Ga", "Ga", "O", "O", "O", "O", "Ga", "Ga", "Ga", "Ga", "O", "O", "O", "O", "O", "O", "O", "O", "Ga", "Ga", "Ga", "Ga", "O", "O", "O", "O", "Ga", "Zn", "Zn", "Zn", "Pt", "Pt", "Pt", "Pt", "Zn", "Zn", "Zn", "Zn", "Pt", "Pt", "Pt", "Pt", "Zn", "Zn", "Zn", "Zn", "Pt", "Pt", "Pt", "Pt"], "cartesian_positions_angstrom": [[-3.046, 0.077, -13.814], [-6.065, 0.077, -13.814], [-3.047, 2.977, -13.793], [-6.064, 2.977, -13.792], [-1.518, 4.459, -12.257], [-1.518, 1.494, -12.253], [-4.556, 4.463, -12.185], [-4.556, 1.489, -12.18], [-3.004, 2.984, -10.732], [-0.033, 2.984, -10.732], [-1.517, 0.073, -10.089], [-4.556, 0.069, -10.082], [-3.089, 0.059, -9.009], [-6.023, 0.06, -9.008], [-3.04, 2.914, -8.84], [0.0, 2.915, -8.84], [-1.52, 2.947, -7.796], [-4.558, 2.947, -7.793], [-3.045, 5.761, -7.064], [-6.07, 5.761, -7.064], [-1.519, 4.566, -6.966], [-4.557, 4.548, -6.926], [-1.519, 1.346, -6.875], [-4.557, 1.35, -6.86], [-3.035, 0.159, -5.049], [-0.002, 0.159, -5.048], [-3.038, 2.77, -4.931], [0.0, 2.77, -4.931], [-1.519, 1.561, -4.864], [-4.557, 1.561, -4.864], [-3.038, 4.38, -4.054], [0.0, 4.38, -4.054], [-1.519, 4.423, -3.02], [-4.557, 4.423, -3.02], [-1.519, 1.426, -2.931], [-4.557, 1.426, -2.931], [0.0, 1.469, -1.897], [-3.038, 1.469, -1.897], [-1.519, 4.288, -1.087], [-4.557, 4.288, -1.087], [0.0, 3.079, -1.02], [-3.038, 3.079, -1.02], [0.0, 5.69, -0.913], [-3.038, 5.69, -0.913], [-1.519, 4.504, 0.913], [-4.557, 4.504, 0.913], [-1.519, 1.308, 1.02], [-4.557, 1.308, 1.02], [0.0, 0.099, 1.087], [-3.038, 0.099, 1.087], [-1.519, 2.918, 1.897], [-4.557, 2.918, 1.897], [0.0, 2.961, 2.931], [-3.038, 2.961, 2.931], [0.0, 5.772, 3.02], [-3.038, 5.772, 3.02], [-4.557, 0.006, 4.054], [-1.519, 0.006, 4.054], [0.0, 2.826, 4.864], [-3.038, 2.826, 4.864], [-4.557, 1.616, 4.931], [-1.519, 1.616, 4.931], [-4.56, 4.228, 5.049], [-1.516, 4.227, 5.049], [-3.038, 3.037, 6.86], [0.0, 3.04, 6.874], [-3.039, 5.647, 6.925], [-0.001, 5.629, 6.967], [-1.527, 4.435, 7.063], [-4.552, 4.434, 7.064], [-3.036, 1.441, 7.793], [0.002, 1.441, 7.797], [-4.555, 1.465, 8.839], [-1.518, 1.465, 8.839], [-4.506, 4.324, 9.008], [-1.57, 4.325, 9.008], [-3.037, 4.344, 10.079], [-6.075, 4.353, 10.089], [-4.596, 1.444, 10.733], [-1.491, 1.444, 10.733], [-3.042, 5.761, 12.177], [-3.042, 2.928, 12.186], [-0.005, 5.768, 12.25], [-0.004, 2.924, 12.255], [-4.549, 1.442, 13.793], [-1.533, 1.442, 13.793], [-4.551, 4.348, 13.816], [-1.532, 4.348, 13.817], [-3.039, 5.8, 15.413], [-0.001, 5.801, 15.425], [-3.039, 2.891, 15.413], [-0.001, 2.889, 15.425], [-4.558, 1.442, 17.015], [-1.52, 1.442, 17.015], [-4.558, 4.345, 17.015], [-1.519, 4.345, 17.015], [-3.038, 5.8, 18.601], [0.001, 5.798, 18.614], [-3.037, 2.888, 18.604], [0.001, 2.89, 18.617]]}, "structure_relaxed_in_r2scan": {"lattice_angstrom": [[0.0, 5.808, 0.0], [-6.077, 0.0, 0.0], [-1.521, -1.53, 33.904]], "species": ["Zn", "Zn", "Zn", "Zn", "Pt", "Pt", "Pt", "Pt", "Zn", "Zn", "Zn", "Ga", "O", "O", "O", "O", "Ga", "Ga", "Ga", "Ga", "O", "O", "O", "O", "O", "O", "O", "O", "Ga", "Ga", "Ga", "Ga", "O", "O", "O", "O", "Ga", "Ga", "Ga", "Ga", "O", "O", "O", "O", "O", "O", "O", "O", "Ga", "Ga", "Ga", "Ga", "O", "O", "O", "O", "Ga", "Ga", "Ga", "Ga", "O", "O", "O", "O", "O", "O", "O", "O", "Ga", "Ga", "Ga", "Ga", "O", "O", "O", "O", "Ga", "Zn", "Zn", "Zn", "Pt", "Pt", "Pt", "Pt", "Zn", "Zn", "Zn", "Zn", "Pt", "Pt", "Pt", "Pt", "Zn", "Zn", "Zn", "Zn", "Pt", "Pt", "Pt", "Pt"], "cartesian_positions_angstrom": [[-3.038, 0.065, -13.751], [-6.074, 0.065, -13.751], [-3.034, 2.97, -13.726], [-6.078, 2.97, -13.726], [-1.518, 4.455, -12.222], [-1.518, 1.483, -12.226], [-4.556, 4.45, -12.175], [-4.556, 1.487, -12.179], [-3.014, 2.967, -10.742], [-0.022, 2.967, -10.742], [-1.518, 0.063, -10.085], [-4.556, 0.065, -10.1], [-3.09, 0.066, -9.008], [-6.023, 0.066, -9.008], [-3.038, 2.924, -8.844], [0.001, 2.924, -8.844], [-1.519, 2.949, -7.806], [-4.557, 2.95, -7.802], [-3.045, 5.764, -7.07], [-6.069, 5.764, -7.07], [-1.518, 4.57, -6.97], [-4.557, 4.551, -6.929], [-1.519, 1.347, -6.874], [-4.557, 1.352, -6.86], [-3.036, 0.164, -5.04], [-0.002, 0.164, -5.04], [-3.038, 2.77, -4.931], [0.0, 2.77, -4.931], [-1.519, 1.561, -4.864], [-4.557, 1.561, -4.864], [-3.038, 4.38, -4.054], [0.0, 4.38, -4.054], [-1.519, 4.423, -3.02], [-4.557, 4.423, -3.02], [-1.519, 1.426, -2.931], [-4.557, 1.426, -2.931], [0.0, 1.469, -1.897], [-3.038, 1.469, -1.897], [-1.519, 4.288, -1.087], [-4.557, 4.288, -1.087], [0.0, 3.079, -1.02], [-3.038, 3.079, -1.02], [0.0, 5.69, -0.913], [-3.038, 5.69, -0.913], [-1.519, 4.504, 0.913], [-4.557, 4.504, 0.913], [-1.519, 1.308, 1.02], [-4.557, 1.308, 1.02], [0.0, 0.099, 1.087], [-3.038, 0.099, 1.087], [-1.519, 2.918, 1.897], [-4.557, 2.918, 1.897], [0.0, 2.961, 2.931], [-3.038, 2.961, 2.931], [0.0, 5.772, 3.02], [-3.038, 5.772, 3.02], [-4.557, 0.006, 4.054], [-1.519, 0.006, 4.054], [0.0, 2.826, 4.864], [-3.038, 2.826, 4.864], [-4.557, 1.616, 4.931], [-1.519, 1.616, 4.931], [-4.56, 4.224, 5.042], [-1.517, 4.224, 5.042], [-3.038, 3.035, 6.863], [0.0, 3.04, 6.877], [-3.038, 5.646, 6.936], [-0.0, 5.627, 6.977], [-1.526, 4.431, 7.076], [-4.55, 4.431, 7.076], [-3.038, 1.439, 7.81], [-0.0, 1.44, 7.813], [-4.557, 1.467, 8.853], [-1.52, 1.467, 8.853], [-4.505, 4.328, 9.017], [-1.572, 4.328, 9.017], [-3.038, 4.34, 10.11], [-6.077, 4.342, 10.096], [-4.582, 1.442, 10.753], [-1.497, 1.442, 10.753], [-3.039, 5.767, 12.187], [-3.039, 2.922, 12.194], [-0.001, 5.763, 12.237], [-0.001, 2.927, 12.242], [-4.56, 1.44, 13.746], [-1.518, 1.44, 13.746], [-4.556, 4.346, 13.771], [-1.522, 4.346, 13.771], [-3.039, 5.802, 15.379], [-0.001, 5.8, 15.408], [-3.039, 2.888, 15.38], [-0.001, 2.888, 15.408], [-4.558, 1.44, 16.967], [-1.52, 1.44, 16.967], [-4.558, 4.344, 16.966], [-1.52, 4.344, 16.966], [-3.039, 5.8, 18.523], [-0.001, 5.801, 18.552], [-3.039, 2.889, 18.523], [-0.0, 2.888, 18.553]]}}], "notes_on_the_results": {"notes": ["the search could add or remove atoms at the chemical potentials given, as if from a reservoir, and the interface energy includes what that gained; had the two crystals been their only source, with pure elements left over, the same cells would give 1.37 J/m², or less if those elements reacted in turn", "the valence edge is the highest level on the k-mesh, without spin–orbit coupling, so the gap and the hole barrier may be a little over this method's converged values"]}, "run_times": ["structure search with the learned potential PET-MAD, 4 runs (100 to 237 atoms): 528 to 1,320 s each on 16 vCPUs (AMD EPYC, Intel Xeon).", "r²SCAN relaxation (100 atoms): 60 s on 16 vCPUs (Intel Xeon).", "r²SCAN single point (100 atoms): 389 s on 16 vCPUs (Intel Xeon)."]}